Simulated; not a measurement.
{"formula": "CaAu2SnSe4", "space_group": "I222", "property": "electronic permittivity and Born charges", "method": {"name": "HSE06 perturbation theory, with the ions held, on the structure from r²SCAN+rVV10", "program": "dft", "known_error": "In our tests of HSE06 on 19 crystals without moments, the electronic permittivity was typically 2% from the measured one, and at worst 35% too low."}, "notes": ["The indices and the reflectance, at normal incidence, hold well below the gap and above the vibrations, and the polarisability is by Clausius and Mossotti's relation. A single permittivity is a mean over directions, and the single index and the reflectance follow from the mean electronic permittivity. The principal indices are listed lowest first, and the birefringence is their spread.", "Tensors have x along a and y in the plane of a and b, and a Born tensor is that of the atom at its site's listed position, with a row for each direction of the field.", "The structure's stability wasn't tested in HSE06.", "The values leave out spin–orbit coupling.", "The remaining notes are on the crystal's structure and ground state.", "The gap in r²SCAN+rVV10 is typically 20 to 30% too narrow, by our tests."], "caution": "Some of these results are doubtful; see the notes after them.", "structure": {"cell": {"a": 6.697, "b": 7.294, "c": 8.876}, "sites": [["Ca", "2a", 0, 0, 0], ["Au", "4h", 0.5, 0.2853, 0], ["Sn", "2d", 0, 0.5, 0], ["Se", "8k", 0.2111, 0.288, 0.8337]], "relaxed_in": "r²SCAN+rVV10", "starting_structure": "a calculated one from the Alexandria database"}, "values": {"electronic_permittivity": 6.75, "refractive_index": 2.6, "principal_refractive_indices": [2.398, 2.585, 2.797], "birefringence": 0.399, "reflectance_below_the_gap": 0.197, "electronic_polarisability_Å3_per_formula_unit": 34.0, "electronic_permittivity_tensor": [[7.83, 0, 0], [0, 5.75, 0], [0, 0, 6.68]], "born_charges_e": [{"site": "Ca", "mean": 2.5, "tensor": [[2.1, 0, 0], [0, 3.2, 0], [0, 0, 2.19]]}, {"site": "Au", "mean": 0.38, "tensor": [[0.66, 0, 0.36], [0, -0.04, 0], [0.4, 0, 0.52]]}, {"site": "Sn", "mean": 2.86, "tensor": [[3.58, 0, 0], [0, 2.8, 0], [0, 0, 2.2]]}, {"site": "Se", "mean": -1.53, "tensor": [[-1.75, 0.31, 0.45], [-0.15, -1.48, 0.03], [0.15, -0.13, -1.35]]}]}, "ground_state": {"method": "r²SCAN+rVV10", "program": "dft", "energy_above_hull_meV_per_atom": 93, "magnetic_order": "none"}, "notes_on_the_results": {"notes": ["Light that passes straight through the layers has indices of 2.398 and 2.797, which differ by 0.399.", "Where the gap without exact exchange is narrow or closed, as it is here, HSE06's electronic permittivity can be far off.", "The remaining notes are on the crystal's structure and ground state.", "In a separate calculation of its elastic constants at 0 K, a strain lowered the structure's energy, so it came out mechanically unstable. These values are for it undistorted."]}, "run_times": {"this_property": ["HSE06 single point (8 atoms, 45 k-points): 25 s on 16 vCPUs (Intel Xeon).", "HSE06 DFPT permittivity and Born charges with their ground state (8 atoms, 45 k-points, further k-points of its own for the field's response): 1.8 min on 32 vCPUs (Intel Xeon).", "Together these used 65 vCPU-minutes."]}}